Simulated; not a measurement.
{"formula": "Rb2ZrW3O12", "space_group": "R-3m", "property": "electric field gradients and quadrupole couplings", "method": {"name": "r²SCAN", "program": "dft", "known_error": "In our tests on 74 crystals, 83 quadrupole couplings of various elements lay typically 10% from the measured ones, and within 25% four times in five, though small ones can be far off."}, "notes": ["The gradients are for atoms at rest. Vzz is the tensor's principal value of largest size. A coupling is the size of eQVzz/h, for the isotope's tabulated quadrupole moment Q (Stone, IAEA, INDC(NDS)-0833, 2021). A site's number counts its element's sites in the structure's order.", "Spin–orbit coupling is left out, which can move the gradients at and beside W. In our tests it moved some heavy elements' by next to nothing, and Bi's in Bi₂Se₃ by over half.", "We haven't compared a gradient at W with measurement, so the known error doesn't cover it.", "The remaining notes are on the crystal's structure and ground state.", "The gap in r²SCAN is typically 20 to 30% too narrow, by our tests.", "With spin–orbit coupling a gap in r²SCAN is usually too narrow, so it needn't be nearer the real one than the gap without."], "caution": "The crystal's structure or ground state is in some doubt; see the notes after the results.", "values": {"sites": {"Rb": {"Vzz_1e21_V_per_m2": -0.132, "asymmetry": 0.0, "Vzz_axis": "along c", "isotope": "87Rb", "quadrupole_coupling_size_MHz": 0.426, "highest_NQR_line_MHz": 0.213}, "Zr": {"Vzz_1e21_V_per_m2": -1.43, "asymmetry": 0.0, "isotope": "91Zr", "quadrupole_coupling_size_MHz": 6.08, "highest_NQR_line_MHz": 1.82}, "W": {"Vzz_1e21_V_per_m2": -26.5, "asymmetry": 0.31}, "O1": {"Vzz_1e21_V_per_m2": -3.7, "asymmetry": 0.73, "isotope": "17O", "quadrupole_coupling_size_MHz": 2.29, "highest_NQR_line_MHz": 0.634}, "O2": {"Vzz_1e21_V_per_m2": 0.36, "asymmetry": 0.41, "isotope": "17O", "quadrupole_coupling_size_MHz": 0.224, "highest_NQR_line_MHz": 0.065}}}, "structure": {"cell": {"a": 7.311, "c": 18.292}, "sites": [["Rb", "6c", 0, 0, 0.3689], ["Zr", "3a", 0, 0, 0], ["W", "9d", 0.5, 0, 0.5], ["O", "18h", 0.1229, 0.8771, 0.1835], ["O", "18h", 0.1334, 0.8666, 0.9334]], "relaxed_in": "r²SCAN", "starting_structure": "a calculated one from the Alexandria database"}, "ground_state": {"method": "r²SCAN", "program": "dft", "energy_above_hull_meV_per_atom": 20, "magnetic_order": "none"}, "notes_on_the_results": {"notes": ["The remaining notes are on the crystal's structure and ground state.", "Another structure of this formula, one built by analogy with a form of Rb₂MnW₃O₁₂, in space group C2, lies 19 meV per atom below the crystal."]}, "run_times": {"this_property": ["r²SCAN single point with electric field gradients (18 atoms, 5×5×5 k-mesh): 18 s on 4 vCPUs (Intel Xeon)."]}}